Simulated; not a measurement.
{"formula": "ScFe2GeC", "space_group": "Cmcm", "property": "magnetic moments under pressure", "method": {"name": "r²SCAN, from cells of slightly less and more volume with the shape and atoms relaxed, at 0 K", "program": "dft", "known_error": "In our tests of r²SCAN on three strongly magnetic metals, the net moment's fall with pressure was within 12% of the measured one in two of them, but three times too small in YFe₂, and in 29 crystals whose d ln m/d ln V was 1 or more, another meta-GGA found no magnetic order in half, and typically differed by a factor of two in the rest."}, "notes": ["The remaining notes are on the crystal's structure and ground state.", "r²SCAN puts the magnetic metals Cr, Fe and Co too low in energy beside many of their compounds, so one that has been made can seem unstable, most of all where that element is among its competing phases.", "r²SCAN can give a metal moments that are too large, or that the real one lacks, and can choose the wrong order."], "values": {"log_moment_slope_with_log_volume": 1.48, "hydrostatic_bulk_modulus_GPa": 143}, "structure": {"cell": {"a": 3.405, "b": 10.878, "c": 7.05}, "sites": [["Sc", "4c", 0, 0.4693, 0.25], ["Fe", "8f", 0, 0.1603, 0.0504], ["Ge", "4c", 0, 0.7413, 0.25], ["C", "4a", 0, 0, 0]], "relaxed_in": "r²SCAN", "starting_structure": "a calculated one from the Alexandria database"}, "ground_state": {"method": "r²SCAN", "program": "dft", "energy_above_hull_meV_per_atom": 59, "magnetic_order": "antiferromagnetic"}, "notes_on_the_results": {"notes": ["With 2% less and more volume (steps of 0.02 in ln V), and the shape and atoms relaxed, in the same magnetic order, the pressure changes by +2.98 and −2.74 GPa, which is a bulk modulus of 143 GPa. Each 1% of volume changes a by 0.45%, b by 0.29% and c by 0.26%.", "The integral of the spin density's size, which is 0.92 μB per atom, changes by −3.03% when squeezed and by +2.90% when stretched, so d ln m/d ln V is 1.48."]}, "run_times": {"this_property": ["r²SCAN relaxation in a fixed cell, 8 runs (20 atoms, 330 k-points, spin-polarised): from 22 s (1 step) to 71 s (4 steps) on 16 vCPUs, summing to 5.3 min."]}}